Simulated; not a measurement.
{"formula": "LiBr·H2O", "space_group": "Cmcm", "property": "quasiparticle band gap", "method": {"name": "G₀W₀ from r²SCAN, without phonons or spin–orbit coupling, but for the values that name the coupling", "program": "dft", "known_error": "In our tests on 11 crystals to which it gave over 7 eV, G₀W₀ from r²SCAN missed the measured band gap by 0.45 eV on average and by up to 0.9, and was too wide in all five oxides and too narrow in three of four fluorides."}, "notes": ["For the gap with spin–orbit coupling, each band edge is moved as the coupling moves it in r²SCAN.", "Excitons absorb light below this gap: by some tens of meV in a covalent semiconductor, by up to several tenths of an eV in an oxide, and by 1 to 4 eV where molecular ions or separate groups, such as NO₂⁻ or VO₄³⁻, hold them.", "The DFT code gives the quasiparticle levels, and our own scripts extrapolate them in plane waves and k-points and interpolate them onto a denser mesh of k-points.", "Coordinates of k are in the reciprocal axes of the conventional cell."], "caution": "Some of these results are doubtful; see the notes after them.", "values": {"band_gap_eV": 7.5, "gap_type": "direct, or nearly so", "valence_top_at": "Γ", "conduction_bottom_at": "Γ", "least_direct_gap_eV": 7.5, "numerical_error_eV": 0.06, "quasiparticle_weight_at_valence_top": 0.82, "quasiparticle_weight_at_conduction_bottom": 0.86, "gap_between_the_same_states_in_r²SCAN_eV": 5.13, "gap_between_the_same_states_with_bare_exchange_eV": 12.4, "band_gap_with_spin_orbit_eV": 7.46, "least_direct_gap_with_spin_orbit_eV": 7.46}, "structure": {"cell": {"a": 8.062, "b": 7.97, "c": 7.898}, "sites": [["Li", "4a", 0, 0, 0], ["Li", "4c", 0, 0.3068, 0.25], ["O", "8f", 0, 0.2573, -0.0013], ["H", "16h", 0.0946, 0.3056, 0.5614], ["Br", "8g", 0.2432, 0.0258, 0.25]], "relaxed_in": "r²SCAN", "starting_structure": "a measured one from the Crystallography Open Database"}, "ground_state": {"method": "r²SCAN", "program": "dft", "energy_above_hull_meV_per_atom": 0, "band_gap_eV": 5.13, "magnetic_order": "none"}, "notes_on_the_results": {"notes": ["Other k-points, in another valley or along a flat band, lie so near an edge in energy that whether the gap is direct is too close to tell. Taken at face value, the valence band is about as high at the zone-boundary point k = (1, 0, 0) as at Γ.", "In r²SCAN the valence-band top is at a point near k = (1, 0, 0.11), where G₀W₀'s band is too near its own top to tell which is higher.", "On 32 k-points, with the screening and the empty bands cut off at 100 eV, G₀W₀'s gap is an unconverged 7.25 eV. Extrapolating the mesh, from 8 and 32 points, changes that by 0.00 eV. Extrapolating the basis, by runs with harder PAW files and cutoffs of up to 260 eV on a coarser mesh, and by a remainder that is fitted to higher cutoffs in small cells, changes it by +0.26 eV. The numerical error is about ±0.06 eV, mostly from the basis."]}, "run_times": {"this_property": ["G₀W₀@r²SCAN quasiparticle energies with their ground state, 4 runs (20 atoms): from 14 s (2 k-points, 612 bands, 100 eV screening cutoff) to 51 s (2 k-points, 1,277 bands, 165 eV screening cutoff) on 4 vCPUs (Intel Xeon), summing to 2.0 min.", "G₀W₀@r²SCAN quasiparticle energies with their ground state, 2 runs (20 atoms): 17 s (32 k-points, 612 bands, 100 eV screening cutoff) and 48 s (2 k-points, 2,471 bands, 260 eV screening cutoff) on 16 vCPUs (Intel Xeon).", "r²SCAN single point with band energies, 2 runs (20 atoms, 32 k-points): 10 s (bands at 4 k-points) and 10 s (bands at 1 k-point) on 4 vCPUs (Intel Xeon).", "r²SCAN+SOC single point with band energies (20 atoms, 32 k-points, with a search for the band edges over many further k-points): 13 s on 16 vCPUs (Intel Xeon).", "Together these used 30 vCPU-minutes."]}}